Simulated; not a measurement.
{"reaction": "SiMe3(NEt2) + HF → SiMe3F + HNEt2", "what": "Exchange of NEt2 in (diethylamino)trimethylsilane with HF, in the gas", "ligands": {"Me": "methyl", "NEt2": "diethylamido"}, "about": "Each species is calculated as one uncharged molecule in vacuum, in its lowest form found, whatever its form in a real solid, liquid or vapour. Molecules are chosen to fill series, and some have never been made.", "series": ["Exchange of X in SiMe3X with HF, in the gas", "Exchange of NEt2 in Si(NEt2)Z3 with HF, in the gas", "Exchange of NEt2 in SiMe3(NEt2) with a co-reactant, in the gas"], "method": {"program": "The DFT code, in Gaussian basis sets, with all electrons and scalar relativity (X2C).", "structures": "Shapes, conformers and spins were searched with the learned potential OrbMol-v2. The lowest few of each spin were then relaxed in PBE0-D3(BJ), which also gave the harmonic vibrations. That used x2c-TZVPPall on C and H, and the energies' basis on other atoms.", "energies": "Single points on those structures, each with a search for lower electronic states, in x2c-TZVPPall (quadruple zeta from K on) with added diffuse functions, and with no counterpoise correction. Open shells are unrestricted, and so is a singlet where that lowers it. Each species has the spin that is lowest in ωB97M-V, which is the main method. ωB97M(2) is a double hybrid.", "CCSD(T)": "On restricted Hartree–Fock orbitals, in x2c-TZVPPall, plus MP2's change on going to x2c-QZVPPall with added diffuse functions. Hf to Hg instead have cc-pwCVTZ-PP and cc-pwCVQZ-PP, with core potentials. The valence is correlated, with any shells just under it, and the rest is frozen. It isn't extrapolated to a complete basis.", "thermal_terms": "An ideal gas at 1 bar, of rigid rotors with PBE0-D3(BJ)'s unscaled harmonic vibrations. The entropy of modes under about 100 cm⁻¹ is damped by Grimme's formula. Only one conformer counts, so entropies and free energies of floppy molecules are rough. All the methods share these terms, and the spin–orbit shift.", "charges_and_bond_orders": "Intrinsic charges and spin populations come from the DFT code's own form of intrinsic atomic orbitals, and bond orders are Wiberg–Mayer indices in similar orbitals.", "spin_orbit_coupling": "Only degenerate radicals' first-order lowering is counted, from their PBE0 orbitals, or for a free atom from the DFT code's built-in PBE atom."}, "check_against_measurements": "This reaction counts as unchecked, as the check had too few cases like it. On 30 measured exchange enthalpies (nearly all the mean, per ligand, of replacing all of a centre's halides, methyls or hydrides with HF or water), ωB97M-V is off by a mean of 5 kJ/mol (11%), and passes the marks that were set beforehand.", "check_of_the_search": "Of 139 random reactions that were searched again, with 2.5 times the effort and other random starts, 0 of 263 species and 2 of 32 saddles came out over 4 kJ/mol lower. The largest fall in a barrier was 41 kJ/mol (13%). The reaction enthalpies moved by a mean of 0.1 kJ/mol (0.04%). That leaves out 1 whose repeat hadn't ended.", "products_less_reactants": {"enthalpy_at_298_K_kJ_per_mol": {"ωB97M-V": -98.6, "PBE0-D3(BJ)": -94.6, "r²SCAN-D4": -106.2, "ωB97M(2)": -98.3, "CCSD(T)": -96.2}, "agreement": "The 5 values agree on its sign. They span 12 kJ/mol, or 12% of ωB97M-V's.", "its_parts_kJ_per_mol": {"ωB97M-V electronic energy": -102.6, "spin–orbit shift": 0.0, "PBE0-D3(BJ) zero-point energy": 8.2, "heating to 298 K": -4.2}, "PBE0-D3(BJ)_entropy_at_298_K_J_per_mol_K": 27, "ωB97M-V_Gibbs_energy_at_1_bar_kJ_per_mol": {"298 K": -107, "500 K": -113, "700 K": -120}, "D3(BJ)_dispersion's_part_of_PBE0's_value_kJ_per_mol": 19.3}, "barrier": {"path": "One step, in the reactant's spin, in which one molecule of the co-reactant binds to the centre, and passes a hydrogen to the leaving ligand's donor atom. No other mechanism was searched, and one may be faster. Any complex of the two reactants isn't calculated here. Where a Lewis acid meets a base such as NH3 or H2O, the barrier from their complex can be higher by 100 kJ/mol or more.", "search": "It's the lowest found in 32 tries with the learned potential OrbMol-v2, refined in PBE0-D3(BJ). Only the potential's own saddle, which lies close by, was followed downhill to both sides.", "check_against_measurements": "This kind of step is unchecked, as the check had no such case. A check on 9 measured activation energies (of β-hydride elimination from alkyls of B, Al and Ga, and of the decay of SiH4, Si2H6 and GeH4) missed its marks, as only 5 gave a saddle in PBE0. With ωB97M-V added for such saddles, 9 of the same cases give one, and ωB97M-V is off by a mean of 10 kJ/mol (6.3%), and most on Si2H6, whose saddle lies under its products. Its changes between like molecules are 83% off, and too few are clear for a verdict.", "from_the_separate_reactants_to_the_saddle_without_tunnelling": {"enthalpy_at_298_K_kJ_per_mol": {"ωB97M-V": 10.9, "PBE0-D3(BJ)": 13.3, "r²SCAN-D4": 4.4, "ωB97M(2)": 14.1, "CCSD(T)": 20.5}, "agreement": "The 5 values agree on its sign. They span 16 kJ/mol, or 148% of ωB97M-V's.", "its_parts_kJ_per_mol": {"ωB97M-V electronic energy": 5.7, "spin–orbit shift": 0.0, "PBE0-D3(BJ) zero-point energy": 11.6, "heating to 298 K": -6.3}, "PBE0-D3(BJ)_entropy_at_298_K_J_per_mol_K": -157, "ωB97M-V_Gibbs_energy_at_1_bar_kJ_per_mol": {"298 K": 58, "500 K": 90, "700 K": 123}, "D3(BJ)_dispersion's_part_of_PBE0's_value_kJ_per_mol": -9.1}, "saddle_in_PBE0-D3(BJ)": {"imaginary_wavenumber_cm⁻¹": 237, "breaking": [{"bond": "F–H", "length_Å": 1.404, "order": 0.19}, {"bond": "Si–N", "length_Å": 1.886, "order": 0.61}], "forming": [{"bond": "N–H", "length_Å": 1.091, "order": 0.64}, {"bond": "Si–F", "length_Å": 2.276, "order": 0.15}], "moving_hydrogen's_intrinsic_charge_e": 0.35, "centre's_intrinsic_charge_e": 1.3, "atoms_Å": "Si 0.000 0.000 0.000; C -0.251 0.497 -1.816; H -1.213 0.976 -2.015; H 0.536 1.164 -2.179; H -0.211 -0.404 -2.436; C -1.415 -1.161 0.345; H -1.361 -1.984 -0.373; H -2.383 -0.678 0.194; H -1.363 -1.560 1.356; C 1.741 -0.665 0.057; H 2.443 0.086 0.422; H 2.073 -0.994 -0.931; H 1.784 -1.493 0.762; C -2.337 1.810 2.075; C -1.617 2.197 0.803; N -0.222 1.703 0.781; C 0.753 2.711 0.334; C 1.019 3.757 1.395; H -2.320 0.732 2.228; H -3.375 2.143 2.031; H -1.864 2.270 2.944; H -2.142 1.813 -0.075; H -1.594 3.284 0.701; H 1.681 2.195 0.084; H 0.383 3.163 -0.590; H 1.740 4.489 1.029; H 0.111 4.296 1.672; H 1.427 3.294 2.294; F 0.313 -0.024 2.255; H 0.049 1.254 1.737"}}, "rates": {"method": "Transition-state theory for this one path, with no tunnelling or recrossing, for a free precursor molecule in 100 Pa of the co-reactant. It's capped where the step or its reverse would outrun the collisions of hard spheres 5 Å across. Where the two bind by over about 90 kJ/mol, most of the precursor can be held as their complex, and reacts more slowly than this. It's the forward rate alone, in the high-pressure limit, so a small molecule at a reactor's pressure can be far slower, and a surface far faster. The rates aren't checked against measurements, and an error of 10 kJ/mol changes one 8-fold at 300 °C. The methods share their entropies, whose error can be tenfold too, and isn't in the spread.", "200 °C": {"log10_of_the_rate_per_s": {"ωB97M-V": 0.5, "PBE0-D3(BJ)": 0.2, "r²SCAN-D4": 1.2, "ωB97M(2)": 0.2, "CCSD(T)": -0.5}, "spread_across_methods_in_powers_of_ten": 1.8, "in_ωB97M-V": {"set_by": "the saddle", "ΔH_kJ_per_mol": 9, "log10_of_the_prefactor_of_exp(−ΔH/RT)_per_s": 1.5}}, "300 °C": {"log10_of_the_rate_per_s": {"ωB97M-V": 0.8, "PBE0-D3(BJ)": 0.5, "r²SCAN-D4": 1.3, "ωB97M(2)": 0.5, "CCSD(T)": -0.1}, "spread_across_methods_in_powers_of_ten": 1.5, "in_ωB97M-V": {"set_by": "the saddle", "ΔH_kJ_per_mol": 8, "log10_of_the_prefactor_of_exp(−ΔH/RT)_per_s": 1.5}}, "400 °C": {"log10_of_the_rate_per_s": {"ωB97M-V": 0.9, "PBE0-D3(BJ)": 0.7, "r²SCAN-D4": 1.4, "ωB97M(2)": 0.7, "CCSD(T)": 0.2}, "spread_across_methods_in_powers_of_ten": 1.3, "in_ωB97M-V": {"set_by": "the saddle", "ΔH_kJ_per_mol": 8, "log10_of_the_prefactor_of_exp(−ΔH/RT)_per_s": 1.5}}}, "species": [{"species": "SiMe3(NEt2)", "name": "(diethylamino)trimethylsilane", "formula": "C7H19NSi", "spin": "singlet", "starts_relaxed": {"by the learned potential": 36, "by DFT, until clearly higher": 3}, "in_PBE0-D3(BJ)": {"bonds_to_the_centre": [{"ligand": "Me", "count": 3, "distances_Å": {"Si–C": 1.878}, "bond_order": 0.84, "relaxed_force_constant_N_per_m": 275, "ligand's_intrinsic_charge_e": -0.32}, {"ligand": "NEt2", "count": 1, "distances_Å": {"Si–N": 1.729}, "bond_order": 0.85, "relaxed_force_constant_N_per_m": 401, "ligand's_intrinsic_charge_e": -0.35}], "angles_degrees": {"C–Si–C": [108, 109, 110], "C–Si–N": [109, 112]}, "centre's_charge_e": {"intrinsic": 1.28, "Bader": 2.94}, "dipole_moment_D": 0.32, "highest_filled_level_eV": -5.93, "orbital_gap_eV": 5.69, "zero_point_energy_kJ_per_mol": 656.9, "entropy_at_298_K_J_per_mol_K": 484, "strongest_harmonic_infrared_bands_[cm⁻¹,km/mol]": [[852, 158], [862, 114], [1224, 86], [1270, 104], [3120, 133]], "atoms_Å": "Si 0.000 0.000 0.000; C -1.567 -0.393 -0.958; H -1.468 -0.116 -2.010; H -2.422 0.154 -0.552; H -1.801 -1.460 -0.919; C 1.383 -1.047 -0.708; H 1.594 -0.787 -1.748; H 2.304 -0.913 -0.137; H 1.117 -2.107 -0.684; C -0.265 -0.419 1.804; H 0.626 -0.212 2.400; H -0.492 -1.484 1.901; H -1.101 0.134 2.236; C 2.299 2.632 -1.448; C 0.838 2.213 -1.400; N 0.438 1.669 -0.117; C 0.115 2.653 0.892; C -1.288 3.236 0.775; H 2.551 3.064 -2.420; H 2.521 3.380 -0.684; H 2.948 1.773 -1.272; H 0.201 3.066 -1.668; H 0.658 1.465 -2.179; H 0.235 2.204 1.881; H 0.849 3.466 0.848; H -1.451 3.683 -0.207; H -2.042 2.458 0.915; H -1.456 4.010 1.528"}}, {"species": "HF", "name": "hydrogen fluoride", "formula": "HF", "smiles": "F", "spin": "singlet"}, {"species": "SiMe3F", "name": "fluorotrimethylsilane", "formula": "C3H9FSi", "spin": "singlet", "starts_relaxed": {"by the learned potential": 16, "by DFT, until clearly higher": 1}, "in_PBE0-D3(BJ)": {"bonds_to_the_centre": [{"ligand": "Me", "count": 3, "distances_Å": {"Si–C": 1.86}, "bond_order": 0.87, "relaxed_force_constant_N_per_m": 297, "ligand's_intrinsic_charge_e": -0.3}, {"ligand": "F", "count": 1, "distances_Å": {"Si–F": 1.615}, "bond_order": 0.65, "relaxed_force_constant_N_per_m": 473, "ligand's_intrinsic_charge_e": -0.57}], "angles_degrees": {"C–Si–C": [112], "C–Si–F": [107]}, "centre's_charge_e": {"intrinsic": 1.48, "Bader": 2.98}, "dipole_moment_D": 1.84, "highest_filled_level_eV": -8.59, "orbital_gap_eV": 8.31, "zero_point_energy_kJ_per_mol": 297.4, "entropy_at_298_K_J_per_mol_K": 352, "strongest_harmonic_infrared_bands_[cm⁻¹,km/mol]": [[767, 56], [867, 258], [913, 175], [1279, 124], [3134, 46]], "atoms_Å": "Si 0.000 0.000 0.000; C 0.758 -0.578 -1.597; H 1.051 0.270 -2.221; H 0.049 -1.184 -2.166; H 1.647 -1.185 -1.412; C -0.429 -1.427 1.113; H 0.450 -2.041 1.320; H -0.827 -1.074 2.066; H -1.184 -2.067 0.650; C -1.467 1.104 -0.296; H -1.873 1.477 0.646; H -2.263 0.562 -0.813; H -1.193 1.964 -0.910; F 1.115 0.883 0.765"}}, {"species": "HNEt2", "name": "diethylamine", "formula": "C4H11N", "smiles": "CCNCC", "spin": "singlet"}], "run_times": ["search over shapes, conformers and spins, with the learned potential OrbMol-v2, 4 runs (2 to 28 atoms): 10 to 100 s each on 4 vCPUs (AMD EPYC, Intel Xeon).", "PBE0-D3(BJ) relaxations and vibrations, in the DFT code (28 atoms): 122 s on 8 vCPUs (AMD EPYC).", "single points in four functionals, with PBE0's charges and bond orders, in the DFT code (28 atoms): 122 s on 8 vCPUs (AMD EPYC).", "PBE0-D3(BJ) relaxations and vibrations, in the DFT code, 3 runs (2 to 16 atoms): 4 to 40 s each on 4 vCPUs (AMD EPYC).", "single points in four functionals, with PBE0's charges and bond orders, in the DFT code, 3 runs (2 to 16 atoms): 9 to 66 s each on 4 vCPUs (AMD EPYC).", "CCSD(T) in a triple-zeta basis, and MP2 in a quadruple-zeta one, in the DFT code, 2 runs (28 to 30 atoms): 23 to 35 s each on one H200.", "CCSD(T) in a triple-zeta basis, and MP2 in a quadruple-zeta one, in the DFT code (2 atoms): 3 s on 4 vCPUs (AMD EPYC).", "CCSD(T) in a triple-zeta basis, and MP2 in a quadruple-zeta one, in the DFT code, 2 runs (14 to 16 atoms): 22 to 30 s each on 16 vCPUs (AMD EPYC).", "search for the saddle point, with the learned potential OrbMol-v2 (30 atoms): 517 s on 4 vCPUs (AMD EPYC).", "PBE0-D3(BJ) saddle search and vibrations, in the DFT code (30 atoms): 60 s on 16 vCPUs (AMD EPYC).", "single points in four functionals, with PBE0's charges and bond orders, in the DFT code (30 atoms): 72 s on 16 vCPUs (AMD EPYC)."]}